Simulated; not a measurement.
{"formula": "La5Ru2Ge", "space_group": "I4/mcm", "property": "electric field gradients and quadrupole couplings", "method": {"name": "r²SCAN", "program": "dft", "known_error": "In our tests on 74 crystals, 83 quadrupole couplings of various elements lay typically 10% from the measured ones, and within 25% four times in five, though small ones can be far off."}, "notes": ["The gradients are for atoms at rest. Vzz is the tensor's principal value of largest size. A coupling is the size of eQVzz/h, for the isotope's tabulated quadrupole moment Q (Stone, IAEA, INDC(NDS)-0833, 2021). A site's number counts its element's sites in the structure's order."], "caution": "Some of these results are doubtful; see the notes after them.", "values": {"sites": {"La1": {"Vzz_1e21_V_per_m2": -5.09, "asymmetry": 0.0, "Vzz_axis": "along c", "isotope": "139La", "quadrupole_coupling_size_MHz": 25.3, "highest_NQR_line_MHz": 5.43}, "La2": {"Vzz_1e21_V_per_m2": 10.3, "asymmetry": 0.64, "Vzz_axis": "at 13° to its shortest bond (to Ru)", "isotope": "139La", "quadrupole_coupling_size_MHz": 51.5, "highest_NQR_line_MHz": 10.6}, "Ru": {"Vzz_1e21_V_per_m2": -4.78, "asymmetry": 0.23, "isotope": "101Ru", "quadrupole_coupling_size_MHz": 53.2, "highest_NQR_line_MHz": 15.8}, "Ge": {"Vzz_1e21_V_per_m2": -2.19, "asymmetry": 0.0, "isotope": "73Ge", "quadrupole_coupling_size_MHz": 10.4, "highest_NQR_line_MHz": 1.73}}}, "structure": {"cell": {"a": 7.936, "c": 13.715}, "sites": [["La", "4c", 0, 0, 0], ["La", "16l", 0.1648, 0.6648, 0.1375], ["Ru", "8h", 0.3576, 0.8576, 0], ["Ge", "4a", 0, 0, 0.25]], "relaxed_in": "r²SCAN", "starting_structure": "a calculated one from the Alexandria database"}, "ground_state": {"method": "r²SCAN", "program": "dft", "energy_above_hull_meV_per_atom": 40, "magnetic_order": "none"}, "notes_on_the_results": {"notes": ["At Ru and Ge, a coarser mesh of k-points may change the gradient by up to a quarter, or by 0.04 × 10²¹ V/m² where it is small."]}, "run_times": {"this_property": ["r²SCAN single point with electric field gradients (16 atoms, 432 k-points): 18 s on 16 vCPUs (AMD EPYC).", "r²SCAN single point with electric field gradients (16 atoms, 200 k-points): 55 s on 4 vCPUs (AMD EPYC).", "Together these used 8.5 vCPU-minutes."]}}